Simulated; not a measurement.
{"formula": "Cu8Zn3", "space_group": "C2/m", "property": "Bader charges", "method": {"name": "r²SCAN, with Bader's analysis of the density", "program": "our DFT code", "known_error": "In our tests on over 100 crystals, our DFT code's and VASP's mean charges of an element differed by 0.01 e in the median, and by about 0.3 e at most, in perchlorates, where our DFT code's match a calculation with all the electrons."}, "notes": ["A Bader charge is not an oxidation state: in a salt it's usually smaller, and in an alloy it also counts how the atoms share the space.", "Our own script averages the atoms' charges, and gives any maximum of the density on a bond between two like atoms of a non-metal or metalloid to those atoms.", "Electrons between the atoms, as in an electride, count as an atom's unless the density has a maximum there."], "values": {"mean_charges_e": {"Cu": -0.08, "Zn": 0.22}, "mean_basin_volumes_Å3": {"Cu": 12.0, "Zn": 11.8}}, "structure": {"cell": {"a": 8.108, "b": 3.626, "c": 9.273, "beta": 105.17}, "sites": [["Cu", "4i", 0.1817, 0, 0.2715], ["Cu", "4i", 0.2733, 0, 0.9106], ["Cu", "4i", 0.3636, 0, 0.5466], ["Cu", "4i", 0.4551, 0, 0.1824], ["Zn", "2a", 0, 0, 0], ["Zn", "4i", 0.0938, 0, 0.6392]], "relaxed_in": "r²SCAN", "starting_structure": "a calculated one from the Alexandria database"}, "ground_state": {"method": "r²SCAN", "program": "our DFT code", "energy_above_hull_meV_per_atom": 3, "magnetic_order": "none"}, "run_times": {"this_property": ["Our DFT code, r²SCAN single point with Bader charges (11 atoms, 768 k-points): 22 s on 16 vCPUs (AMD EPYC)."]}}